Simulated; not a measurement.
{"material": "V₃Pd on AlGaN₂(0001)", "family": "contacts to nitride semiconductors", "design": {"semiconductor": "AlGaN2", "face": "(0001)", "contact": "V3Pd"}, "name": "V₃Pd on AlGaN₂(0001)", "semiconductor": "AlGaN2", "semiconductor_face": "(0001)", "contact": "V3Pd", "contact_structure": "relaxed from COD 1523039", "contact_space_group": "Pm-3n", "spin": "none, so any magnetic order is left out", "terminating_element": null, "segregated_element": null, "method": "Periodic cells of alternating semiconductor and contact, each with two interfaces and its own orientation of the contact, which takes the strain. The learned potential PET-MAD chose each cell's endings and arrangement. Our DFT code then relaxed all but the semiconductor's middle in r²SCAN (PAW, 480 eV). A barrier joins r²SCAN's Fermi level to the bulk's HSE06 band edges through the electrostatic potential in that middle, with spin–orbit coupling in the valence edge. It is the named face's, and the interface energy is the mean of that face's and the opposite one's. The interface energy is against the bulk semiconductor and the strained contact, whose strain energy is the learned potential's, at the chemical potentials given, which are in the middle of any range that is left free, and against the pure element for any added atoms. That with no reservoir has each cell at the potentials that favour it least, of those that the two crystals allow with the difference between the two mixed elements held as given. A relaxation has settled once its forces are under 0.12 eV/Å and the next step promises under 0.03 eV, or once they are under 0.35 eV/Å and two steps have gained under 0.03 eV.", "check_against_measurements": {"summary": "This method failed its comparison with measurements on such contacts. Against published electron barriers of 13 contacts on GaN and AlN, it was 1.16 eV off (root mean square), though studies of n-type and p-type layers differ by more than that among themselves. Within one study, the difference between two contacts was 1.00 eV off, which is worse than the 0.42 eV of predicting none. AlGaN₂, BN, most compounds and interface energies are unchecked. That comparison came before the search was made to favour stoichiometric faces, and a rerun of most of its cases was still worse than predicting none. The calculated gaps of GaN and AlN are 3.15 and 5.61 eV, against a measured 3.43 (Liu et al., MRS Proceedings) and 6.02 (Physical Review B 82, 075208, 2010). So these values are this method's, and aren't known to be a real contact's.", "properties": {}}, "notes": ["across this face the ordered alloy is a stack of pure planes, and each face is tried with only three of its four endings, so which parent compound's layer the contact meets, and a surplus of up to a plane, needn't be a preference", "on this polar face the barrier is rough, as the potential's slope in the semiconductor's middle is followed in a straight line to the face", "every interface is clean and at 0 K; the search lets the outer 3 to 4 Å of each crystal mix, which for a reactive metal can take up most or all of the contact, as that may be only 11 Å thick", "the search is short and can miss the lowest arrangement, and the barriers have no image lowering or band bending", "the k-mesh is shifted to leave out the zone's centre, so states at a band's very edge aren't sampled; a negative barrier means that the Fermi level lies in the band, and its size is rough", "VASP supplied the band edges' small steps from the k-mesh to the true extrema, and the spin–orbit shift", "the two mixed elements' chemical potentials differ as the energies of formation of AlN and GaN do, or as nearly as the contact allows", "in choosing the cells, any more or less N than a stoichiometric face has was priced at whichever end of the semiconductor's range of chemical potentials favours it least", "AlGaN₂ is an ordered crystal, which stands for the alloy with equal parts", "the search could add or remove outer atoms, so the element that meets the contact needn't be the one that usually ends this face"], "caution": "Some of these results are doubtful; see the notes after them.", "electron_barrier_eV": 0.8, "hole_barrier_eV": 3.38, "hse06_band_gap_eV": 4.18, "interface_energy_J_per_m2": 0.64, "interface_energy_with_no_reservoir_J_per_m2": 1.34, "values_are": "means over the cells", "cells_without_a_result": 0, "barrier_standard_error_eV": 0.19, "barrier_standard_error_is": "from the 0.27 eV by which such a contact's cells usually scatter", "chemical_potentials_against_the_elements_eV": {"Al": -2.6, "Ga": -0.65, "N": -0.65, "V": -0.09, "Pd": -0.28}, "cells": [{"contact_face": "(111)", "contact_strains_percent": [-7.0, -7.0], "area_angstrom2": 34.3, "formula": "Al16Ga16N38Pd8V25", "electron_barrier_eV": 0.77, "hole_barrier_eV": 3.42, "interface_energy_J_per_m2": 0.2, "rough_electron_barrier_at_the_opposite_face_eV": 1.74, "k_mesh": [6, 6, 1], "largest_force_eV_per_angstrom": 0.092, "relaxation_settled": true, "thickest_mixed_layer_angstrom": 0.5, "contact_atoms": 33, "contact_atoms_over_3.6_angstrom_from_the_semiconductors": 16, "structure_from_the_learned_potential": {"lattice_angstrom": [[6.291, 0.0, 0.0], [-3.145, 5.448, 0.0], [-1.633, 0.002, 35.05]], "species": ["Pd", "V", "V", "V", "Pd", "N", "N", "Pd", "V", "V", "V", "N", "N", "N", "N", "Ga", "Ga", "Ga", "Ga", "N", "N", "N", "N", "Al", "Al", "Al", "Al", "N", "N", "N", "N", "Ga", "Ga", "Ga", "Ga", "N", "N", "N", "N", "Al", "Al", "Al", "Al", "N", "N", "N", "N", "Ga", "Ga", "Ga", "Ga", "N", "N", "N", "N", "Al", "Al", "Al", "Al", "N", "N", "N", "N", "Ga", "Ga", "Ga", "Ga", "N", "N", "Al", "N", "Al", "N", "Al", "Al", "N", "N", "V", "N", "V", "N", "V", "V", "V", "Pd", "V", "V", "Pd", "V", "V", "V", "Pd", "V", "V", "V", "Pd", "V", "V", "V", "Pd", "V", "V", "V"], "cartesian_positions_angstrom": [[1.594, 0.89, -15.541], [-0.673, 1.471, -14.865], [-0.958, 4.03, -14.713], [3.271, 2.538, -14.702], [1.61, 4.572, -13.982], [-1.463, 4.635, -12.955], [2.911, 1.957, -12.941], [-1.304, 2.49, -12.546], [0.226, 0.168, -12.447], [1.263, 2.492, -12.424], [3.083, 0.23, -12.436], [-3.132, 5.443, -10.557], [1.534, 2.721, -10.544], [3.155, 0.025, -10.554], [4.721, 2.712, -10.374], [1.578, 4.539, -9.887], [-1.561, 4.516, -9.854], [3.143, 1.852, -9.841], [-0.028, 1.808, -9.809], [1.574, 4.54, -7.939], [-1.568, 4.55, -7.905], [3.131, 1.814, -7.898], [0.01, 1.804, -7.879], [4.716, 2.724, -7.32], [3.144, 0.002, -7.313], [3.15, 5.442, -7.306], [1.572, 2.724, -7.304], [-0.003, -0.004, -5.43], [-1.574, 2.725, -5.437], [3.148, -0.001, -5.435], [1.571, 2.729, -5.429], [1.571, 4.541, -4.749], [3.146, 1.818, -4.756], [-1.572, 4.539, -4.755], [-0.003, 1.816, -4.756], [1.573, 4.54, -2.798], [3.145, 1.816, -2.798], [-1.573, 4.54, -2.798], [0.0, 1.816, -2.798], [0.0, 0.0, -2.226], [-1.573, 2.724, -2.226], [3.145, 0.0, -2.226], [1.573, 2.724, -2.226], [0.0, 0.0, -0.334], [-1.573, 2.724, -0.334], [3.145, 0.0, -0.334], [1.573, 2.724, -0.334], [1.573, 4.54, 0.334], [3.145, 1.816, 0.334], [-1.573, 4.54, 0.334], [0.0, 1.816, 0.334], [1.573, 4.54, 2.3], [3.145, 1.816, 2.3], [-1.573, 4.54, 2.3], [0.0, 1.816, 2.3], [0.0, 0.0, 2.872], [-1.573, 2.724, 2.872], [3.145, 0.0, 2.872], [1.573, 2.724, 2.872], [-0.005, 0.002, 4.785], [-1.566, 2.726, 4.772], [3.144, -0.005, 4.788], [1.568, 2.726, 4.788], [1.576, 4.54, 5.415], [3.155, 1.822, 5.394], [-1.583, 4.536, 5.413], [-0.006, 1.817, 5.423], [3.165, 1.821, 7.354], [-0.006, 1.816, 7.428], [1.599, 2.685, 7.924], [1.581, 4.536, 7.466], [4.702, 2.729, 7.999], [-1.592, 4.536, 7.398], [0.017, 0.012, 7.992], [3.118, 0.019, 7.896], [1.687, 2.624, 9.826], [4.675, 2.732, 9.921], [1.514, 4.48, 10.171], [3.129, 5.474, 9.965], [-1.572, 4.553, 10.748], [3.075, 0.034, 9.777], [-0.003, 1.926, 10.544], [3.137, 1.676, 10.723], [2.808, 5.443, 12.062], [0.418, 4.288, 12.339], [1.79, 0.98, 12.836], [-1.001, 2.264, 12.968], [2.905, 3.174, 13.253], [0.803, 5.892, 14.214], [-1.521, 4.575, 14.228], [0.695, 3.132, 14.525], [-0.006, 0.818, 14.986], [-1.744, 2.717, 15.7], [2.401, 1.422, 15.742], [2.34, 4.006, 15.85], [-0.056, 4.55, 16.52], [4.749, 0.884, 17.268], [0.718, 2.178, 17.273], [-2.405, 5.025, 17.323], [3.123, 2.7, 18.032], [1.448, 4.498, 18.736], [-0.766, 3.254, 18.777], [-0.762, 5.83, 18.782]]}, "structure_relaxed_in_r2scan": {"lattice_angstrom": [[6.291, 0.0, 0.0], [-3.145, 5.448, 0.0], [-1.684, 0.029, 35.079]], "species": ["Pd", "V", "V", "V", "Pd", "N", "N", "Pd", "V", "V", "V", "N", "N", "N", "N", "Ga", "Ga", "Ga", "Ga", "N", "N", "N", "N", "Al", "Al", "Al", "Al", "N", "N", "N", "N", "Ga", "Ga", "Ga", "Ga", "N", "N", "N", "N", "Al", "Al", "Al", "Al", "N", "N", "N", "N", "Ga", "Ga", "Ga", "Ga", "N", "N", "N", "N", "Al", "Al", "Al", "Al", "N", "N", "N", "N", "Ga", "Ga", "Ga", "Ga", "N", "N", "Al", "N", "Al", "N", "Al", "Al", "N", "N", "V", "N", "V", "N", "V", "V", "V", "Pd", "V", "V", "Pd", "V", "V", "V", "Pd", "V", "V", "V", "Pd", "V", "V", "V", "Pd", "V", "V", "V"], "cartesian_positions_angstrom": [[1.622, 0.866, -15.504], [-0.66, 1.442, -14.845], [-0.89, 3.993, -14.667], [3.311, 2.538, -14.69], [1.629, 4.603, -13.947], [-1.422, 4.592, -12.923], [2.94, 2.007, -12.927], [-1.28, 2.455, -12.498], [0.283, 0.176, -12.458], [1.254, 2.46, -12.468], [3.072, 0.258, -12.442], [-3.116, 5.443, -10.536], [1.518, 2.716, -10.545], [3.15, 0.04, -10.538], [4.715, 2.711, -10.346], [1.582, 4.543, -9.925], [-1.554, 4.522, -9.851], [3.123, 1.86, -9.838], [-0.024, 1.799, -9.817], [1.572, 4.541, -7.932], [-1.569, 4.55, -7.88], [3.126, 1.817, -7.874], [0.007, 1.805, -7.851], [4.715, 2.724, -7.331], [3.146, 0.003, -7.32], [3.147, 5.443, -7.313], [1.565, 2.727, -7.309], [-0.004, -0.005, -5.417], [-1.576, 2.724, -5.426], [3.149, -0.001, -5.422], [1.57, 2.73, -5.414], [1.571, 4.541, -4.756], [3.145, 1.818, -4.766], [-1.572, 4.538, -4.766], [-0.004, 1.816, -4.768], [1.573, 4.54, -2.798], [3.145, 1.816, -2.798], [-1.573, 4.54, -2.798], [0.0, 1.816, -2.798], [0.0, 0.0, -2.226], [-1.573, 2.724, -2.226], [3.145, 0.0, -2.226], [1.573, 2.724, -2.226], [0.0, 0.0, -0.334], [-1.573, 2.724, -0.334], [3.145, 0.0, -0.334], [1.573, 2.724, -0.334], [1.573, 4.54, 0.334], [3.145, 1.816, 0.334], [-1.573, 4.54, 0.334], [0.0, 1.816, 0.334], [1.573, 4.54, 2.3], [3.145, 1.816, 2.3], [-1.573, 4.54, 2.3], [0.0, 1.816, 2.3], [0.0, 0.0, 2.872], [-1.573, 2.724, 2.872], [3.145, 0.0, 2.872], [1.573, 2.724, 2.872], [-0.005, 0.002, 4.771], [-1.566, 2.726, 4.761], [3.148, -0.008, 4.774], [1.57, 2.727, 4.774], [1.579, 4.539, 5.441], [3.153, 1.818, 5.404], [-1.582, 4.538, 5.424], [-0.003, 1.816, 5.437], [3.161, 1.814, 7.346], [-0.002, 1.818, 7.411], [1.601, 2.684, 7.95], [1.582, 4.536, 7.451], [4.703, 2.728, 7.99], [-1.592, 4.54, 7.383], [0.02, 0.017, 8.02], [3.118, 0.014, 7.912], [1.704, 2.626, 9.839], [4.667, 2.734, 9.881], [1.506, 4.45, 10.238], [3.134, 5.481, 9.942], [-1.549, 4.524, 10.729], [3.084, 0.026, 9.778], [-0.025, 1.964, 10.614], [3.181, 1.665, 10.768], [2.855, 5.44, 12.058], [0.407, 4.31, 12.405], [1.779, 0.992, 12.868], [-1.1, 2.238, 12.933], [2.842, 3.225, 13.334], [0.853, 5.93, 14.205], [-1.505, 4.585, 14.286], [0.658, 3.126, 14.586], [-0.019, 0.804, 14.988], [-1.754, 2.719, 15.72], [2.38, 1.438, 15.784], [2.321, 4.018, 15.953], [-0.077, 4.56, 16.572], [4.742, 0.905, 17.291], [0.682, 2.192, 17.333], [-2.433, 5.035, 17.362], [3.117, 2.715, 18.09], [1.448, 4.515, 18.806], [-0.784, 3.27, 18.879], [-0.778, 5.845, 18.83]]}}, {"contact_face": "(111)", "contact_strains_percent": [-7.0, -7.0], "area_angstrom2": 34.3, "formula": "Al16Ga16N35Pd9V28", "electron_barrier_eV": 0.84, "hole_barrier_eV": 3.35, "interface_energy_J_per_m2": 1.08, "rough_electron_barrier_at_the_opposite_face_eV": 1.85, "k_mesh": [6, 6, 1], "largest_force_eV_per_angstrom": 0.11, "relaxation_settled": true, "thickest_mixed_layer_angstrom": 0.1, "contact_atoms": 37, "contact_atoms_over_3.6_angstrom_from_the_semiconductors": 24, "structure_from_the_learned_potential": {"lattice_angstrom": [[6.291, 0.0, 0.0], [-3.145, 5.448, 0.0], [0.993, 0.815, 35.494]], "species": ["Pd", "V", "V", "V", "Pd", "V", "V", "V", "Pd", "N", "N", "N", "N", "Ga", "Ga", "Ga", "Ga", "N", "N", "N", "N", "Al", "Al", "Al", "Al", "N", "N", "N", "N", "Ga", "Ga", "Ga", "Ga", "N", "N", "N", "N", "Al", "Al", "Al", "Al", "N", "N", "N", "N", "Ga", "Ga", "Ga", "Ga", "N", "N", "N", "N", "Al", "Al", "Al", "Al", "N", "N", "N", "N", "Ga", "Ga", "Ga", "Ga", "Al", "N", "Al", "N", "N", "N", "Al", "Al", "N", "N", "V", "V", "V", "N", "V", "Pd", "V", "V", "V", "Pd", "V", "V", "V", "Pd", "V", "V", "V", "Pd", "V", "V", "V", "Pd", "V", "V", "V", "Pd", "V", "V", "V"], "cartesian_positions_angstrom": [[-1.578, 4.53, -14.881], [0.837, 1.386, -14.29], [3.091, 2.74, -14.304], [0.792, 4.02, -14.298], [4.721, 0.901, -13.61], [3.295, 4.869, -12.439], [2.576, 0.142, -12.445], [-1.157, 3.136, -12.444], [1.574, 2.725, -12.312], [3.134, 5.395, -10.572], [-1.523, 2.736, -10.573], [3.108, 0.033, -10.574], [1.573, 2.723, -10.273], [0.001, 1.762, -9.857], [1.528, 4.564, -9.856], [3.189, 1.84, -9.858], [-1.571, 4.538, -9.828], [-1.572, 4.539, -7.899], [1.561, 4.563, -7.903], [-0.014, 1.794, -7.902], [3.171, 1.813, -7.904], [1.573, 2.723, -7.354], [3.149, 0.01, -7.299], [3.134, 5.445, -7.301], [-1.565, 2.715, -7.3], [-0.001, -0.003, -5.426], [-1.57, 2.727, -5.425], [3.14, 0.002, -5.424], [1.571, 2.724, -5.456], [1.57, 4.536, -4.758], [3.141, 1.822, -4.758], [-1.574, 4.541, -4.75], [0.005, 1.817, -4.758], [1.573, 4.54, -2.798], [3.145, 1.816, -2.798], [-1.573, 4.54, -2.798], [0.0, 1.816, -2.798], [0.0, 0.0, -2.226], [-1.573, 2.724, -2.226], [3.145, 0.0, -2.226], [1.573, 2.724, -2.226], [0.0, 0.0, -0.334], [-1.573, 2.724, -0.334], [3.145, 0.0, -0.334], [1.573, 2.724, -0.334], [1.573, 4.54, 0.334], [3.145, 1.816, 0.334], [-1.573, 4.54, 0.334], [0.0, 1.816, 0.334], [1.573, 4.54, 2.3], [3.145, 1.816, 2.3], [-1.573, 4.54, 2.3], [0.0, 1.816, 2.3], [0.0, 0.0, 2.872], [-1.573, 2.724, 2.872], [3.145, 0.0, 2.872], [1.573, 2.724, 2.872], [-0.004, 0.014, 4.784], [-1.583, 2.718, 4.787], [3.155, 0.01, 4.775], [1.572, 2.71, 4.8], [1.573, 4.536, 5.4], [3.148, 1.811, 5.439], [-1.566, 4.546, 5.372], [-0.014, 1.825, 5.423], [0.025, -0.002, 7.883], [-1.555, 4.566, 7.319], [3.151, -0.041, 7.971], [1.581, 4.529, 7.368], [-0.04, 1.847, 7.501], [3.154, 1.814, 7.51], [-1.597, 2.822, 8.012], [1.556, 2.738, 7.992], [1.525, 2.727, 9.913], [-1.619, 2.962, 9.963], [2.926, 4.184, 10.195], [-0.205, 1.493, 10.178], [3.256, 1.528, 10.263], [4.608, 0.093, 10.162], [0.095, 4.127, 10.492], [1.494, 0.146, 11.693], [4.202, 3.121, 12.012], [1.648, 2.64, 11.961], [1.822, 5.22, 12.123], [-0.362, 1.742, 13.136], [0.086, 4.204, 13.594], [3.229, 1.205, 13.63], [1.005, -0.196, 14.068], [2.479, 3.523, 14.346], [4.904, 0.404, 15.236], [-1.349, 3.027, 15.204], [0.986, 1.727, 15.378], [2.602, -0.104, 16.057], [-3.002, 4.814, 16.729], [3.334, 2.25, 16.694], [1.074, 3.523, 16.698], [-0.586, 1.719, 17.5], [-1.307, 4.048, 18.28], [1.815, 1.184, 18.288], [4.07, -0.074, 18.33], [2.569, 3.527, 18.962], [0.209, 3.053, 19.71], [0.188, 0.372, 19.714], [4.158, 1.73, 19.73]]}, "structure_relaxed_in_r2scan": {"lattice_angstrom": [[6.291, 0.0, 0.0], [-3.145, 5.448, 0.0], [0.974, 0.773, 35.562]], "species": ["Pd", "V", "V", "V", "Pd", "V", "V", "V", "Pd", "N", "N", "N", "N", "Ga", "Ga", "Ga", "Ga", "N", "N", "N", "N", "Al", "Al", "Al", "Al", "N", "N", "N", "N", "Ga", "Ga", "Ga", "Ga", "N", "N", "N", "N", "Al", "Al", "Al", "Al", "N", "N", "N", "N", "Ga", "Ga", "Ga", "Ga", "N", "N", "N", "N", "Al", "Al", "Al", "Al", "N", "N", "N", "N", "Ga", "Ga", "Ga", "Ga", "Al", "N", "Al", "N", "N", "N", "Al", "Al", "N", "N", "V", "V", "V", "N", "V", "Pd", "V", "V", "V", "Pd", "V", "V", "V", "Pd", "V", "V", "V", "Pd", "V", "V", "V", "Pd", "V", "V", "V", "Pd", "V", "V", "V"], "cartesian_positions_angstrom": [[-1.578, 4.538, -14.868], [0.828, 1.365, -14.285], [3.122, 2.757, -14.283], [0.77, 4.035, -14.294], [4.718, 0.904, -13.547], [3.289, 4.85, -12.449], [2.544, 0.164, -12.458], [-1.132, 3.151, -12.455], [1.568, 2.729, -12.314], [3.127, 5.38, -10.557], [-1.504, 2.742, -10.558], [3.093, 0.05, -10.56], [1.573, 2.725, -10.244], [0.007, 1.752, -9.865], [1.511, 4.567, -9.865], [3.198, 1.853, -9.867], [-1.572, 4.54, -9.829], [-1.573, 4.54, -7.877], [1.559, 4.565, -7.883], [-0.015, 1.792, -7.883], [3.174, 1.815, -7.884], [1.573, 2.724, -7.369], [3.147, 0.012, -7.302], [3.134, 5.444, -7.303], [-1.564, 2.716, -7.303], [-0.0, -0.005, -5.411], [-1.569, 2.726, -5.41], [3.142, 0.002, -5.41], [1.573, 2.724, -5.447], [1.57, 4.534, -4.767], [3.142, 1.822, -4.767], [-1.573, 4.54, -4.757], [0.007, 1.816, -4.767], [1.573, 4.54, -2.798], [3.145, 1.816, -2.798], [-1.573, 4.54, -2.798], [0.0, 1.816, -2.798], [0.0, 0.0, -2.226], [-1.573, 2.724, -2.226], [3.145, 0.0, -2.226], [1.573, 2.724, -2.226], [0.0, 0.0, -0.334], [-1.573, 2.724, -0.334], [3.145, 0.0, -0.334], [1.573, 2.724, -0.334], [1.573, 4.54, 0.334], [3.145, 1.816, 0.334], [-1.573, 4.54, 0.334], [0.0, 1.816, 0.334], [1.573, 4.54, 2.3], [3.145, 1.816, 2.3], [-1.573, 4.54, 2.3], [0.0, 1.816, 2.3], [0.0, 0.0, 2.872], [-1.573, 2.724, 2.872], [3.145, 0.0, 2.872], [1.573, 2.724, 2.872], [-0.004, 0.012, 4.763], [-1.585, 2.719, 4.763], [3.157, 0.006, 4.767], [1.581, 2.715, 4.781], [1.58, 4.535, 5.43], [3.151, 1.808, 5.463], [-1.571, 4.544, 5.389], [-0.011, 1.829, 5.426], [0.031, 0.032, 7.931], [-1.577, 4.563, 7.318], [3.135, -0.059, 7.999], [1.597, 4.53, 7.391], [-0.034, 1.855, 7.408], [3.152, 1.808, 7.478], [-1.586, 2.809, 8.01], [1.546, 2.717, 8.003], [1.513, 2.678, 9.912], [-1.618, 2.943, 9.956], [2.9, 4.123, 10.241], [-0.273, 1.481, 10.382], [3.237, 1.488, 10.369], [4.637, 0.091, 10.292], [0.091, 4.177, 10.515], [1.481, 0.126, 11.694], [4.231, 3.099, 12.084], [1.674, 2.656, 11.98], [1.823, 5.201, 12.238], [-0.284, 1.706, 13.215], [0.089, 4.19, 13.622], [3.16, 1.205, 13.634], [1.012, -0.286, 14.088], [2.446, 3.469, 14.426], [4.92, 0.404, 15.282], [-1.362, 2.963, 15.253], [0.954, 1.685, 15.531], [2.606, -0.151, 16.083], [-2.991, 4.783, 16.81], [3.309, 2.195, 16.78], [1.058, 3.51, 16.821], [-0.618, 1.685, 17.612], [-1.344, 4.021, 18.33], [1.804, 1.147, 18.346], [4.048, -0.124, 18.397], [2.556, 3.491, 19.067], [0.176, 3.005, 19.806], [0.169, 0.343, 19.823], [4.145, 1.692, 19.852]]}}], "notes_on_the_results": {"notes": ["in cells 1 and 2 the two interfaces together hold much more N than the semiconductor's formula gives, as the search could add and remove atoms; a real contact with less N to draw on could have another barrier", "the search could add or remove atoms at the chemical potentials given, as if from a reservoir, and the interface energy includes what that gained; had the two crystals been their only source, with pure elements left over or the alloy's proportions shifted, the same cells would give 1.34 J/m², or less if those elements reacted in turn"]}, "run_times": ["structure search with the learned potential PET-MAD, 2 runs (103 to 104 atoms): 602 to 610 s each on 16 vCPUs (AMD EPYC).", "r²SCAN relaxation in our DFT code, 2 runs (103 to 104 atoms): 277 to 402 s each on 16 vCPUs (AMD EPYC).", "r²SCAN single point in our DFT code (103 atoms): 678 s on 16 vCPUs (AMD EPYC).", "r²SCAN single point in our DFT code (104 atoms): 185 s on 16 vCPUs (AMD EPYC)."]}